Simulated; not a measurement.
{"formula": "Mg4Ta2O9", "space_group": "P-3c1", "property": "the gap in a hybrid whose exact exchange follows the crystal's screening at every distance", "method": {"name": "a range-separated dielectric-dependent hybrid, starting from the crystal as relaxed in r²SCAN", "program": "dft", "run_in": "DD-RSH-CAM with spin–orbit coupling", "in_general": "DD-RSH-CAM (Chen et al., 2018, Phys. Rev. Materials 2, 073803) has full exact exchange at short range, and at long range a share 1/ε∞, by r²SCAN. Elements beyond Ni bring spin–orbit coupling, except beside some lanthanides. Zero-point motion is omitted. On 37 semiconductors without O or Cu, at measured cells, its mean error was 0.16 eV, and plain HSE06's 0.22. Many oxides' gaps are 0.5 to 1 eV too wide. The DFT code gives the permittivity, the screening and the levels. Our own scripts fit the range, and find the band edges, taking levels between the k-mesh's points from a like hybrid of shorter range.", "caveats": ["Where a band edge is made of d levels whose shell isn't full, DD-RSH-CAM's gap can be far too wide: by 1 to 3 eV in the monoxides from MnO to NiO (Liu et al., 2020, J. Phys.: Condens. Matter 32, 015502). In our tests it is 0.7 eV too wide in TiO₂, whose shell is empty, and in LiCoO₂, whose cobalt has no moment, it is 6.5 eV where HSE06 gives 4.2."]}, "notes": ["The DFT code calculated the crystal as relaxed in r²SCAN, with no atom moved, and made its orbitals self-consistent in the dielectric-dependent hybrid DD-RSH-CAM. Here its share of exact exchange falls from 100% at short range to 27.9% at long range, and the rest is PBE's. The share is half way down when two electrons are 0.34 Å apart.", "Where a band edge is made of d levels whose shell isn't full, DD-RSH-CAM's gap can be far too wide: by 1 to 3 eV in the monoxides from MnO to NiO (Liu et al., 2020, J. Phys.: Condens. Matter 32, 015502). In our tests it is 0.7 eV too wide in TiO₂, whose shell is empty, and in LiCoO₂, whose cobalt has no moment, it is 6.5 eV where HSE06 gives 4.2."], "values": {"band_gap_by_DD-RSH-CAM_in_eV": 7.63, "excess_of_the_least_direct_gap_over_the_band_gap_by_DD-RSH-CAM_in_eV": 0, "electronic_permittivity_by_r²SCAN": 3.59, "inverse_range_of_the_screening_in_Å⁻¹": 1.42}, "structure": {"cell": {"a": 5.155, "c": 14.029}, "sites": [["Mg", "4d", "1/3", "2/3", 0.0162], ["Mg", "4d", "1/3", "2/3", 0.3094], ["Ta", "4c", 0, 0, 0.1427], ["O", "6f", 0.2885, 0, 0.25], ["O", "12g", 0.0287, 0.3467, 0.9153]], "relaxed_in": "r²SCAN", "starting_structure": "a measured one from the Crystallography Open Database"}, "notes_on_the_results": {"notes": ["The share at long range is the inverse of the electronic permittivity, which by perturbation theory in r²SCAN is 3.59, the mean of the principal values 3.54, 3.61 and 3.61.", "The inverse range, μ = 1.42 Å⁻¹, is fitted to the screening, as calculated at 1336 wavevectors in the random-phase approximation on r²SCAN's bands.", "Band gap in DD-RSH-CAM, with spin–orbit coupling: 7.63 eV, direct, at Γ. Without the coupling the band gap is 7.69 eV."]}, "run_times": {"this_calculation": ["r²SCAN DFPT permittivity and Born charges with their ground state (30 atoms, 36 k-points, 36-point k-mesh for the field's response in a reduced basis): 1.7 min on 16 vCPUs (AMD EPYC).", "RPA@r²SCAN dielectric matrix at one q-point with its ground state (30 atoms, 4 k-points, 1,347 empty bands, 150 eV screening cutoff): 36 s on 16 vCPUs (AMD EPYC).", "DD-RSH-CAM single point (30 atoms, 36 k-points): 1.8 min on 16 vCPUs (AMD EPYC).", "DD-RSH-CAM's screened stand-in single point with band energies (30 atoms, 36 k-points, bands at 3 k-points): 2.2 min on 16 vCPUs (AMD EPYC).", "r²SCAN+SOC single point with band energies (30 atoms, 36 k-points, with a search for the band edges over many further k-points): 4.5 min on 16 vCPUs (AMD EPYC).", "DD-RSH-CAM+SOC single point (30 atoms, 36 k-points): 3.1 min on 32 vCPUs (AMD EPYC).", "Together these used 4.5 vCPU-hours."]}}